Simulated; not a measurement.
{"series": "on Si(100)-(2×1), with one H on each dimer atom: a precursor of Zr binds at Si–H and loses NMe₂ as HNMe₂", "what_changes": "the rest of the precursor", "about": "These values are gathered from the members' own records, and the series may have further members that aren't given here. A pair of members is compared in the methods that have both. The methods disagree on it if two put it in opposite orders, each by more than any stated margin, and it's otherwise too close to tell if one is within that margin. Signs are counted likewise. A percentage is null where the mean size is within the margin. Agreement between methods doesn't show that they're right.", "quantities": [{"quantity": "the barrier from the lowest earlier minimum on the surface to the saddle, in eV", "methods_and_checks": ["Plane-wave PAW DFT on slabs in the DFT code, with no zero-point terms. A learned potential proposed the structures, r²SCAN+rVV10 converged them, and any other method is a single point on those. This sort of step hasn't been checked against measurements. Where 17 of our saddles' energies from the gas were set against experiments, mostly for small molecules on silicon and metals, r²SCAN+rVV10 was off by 0.38 eV on average (70% of their mean size), and too low in 16. On the same structures the error was 0.30 eV (55%) in rev-vdW-DF2, 0.28 eV (51%) in RPBE. RPBE has no dispersion term, so can put a state that dispersion binds, as it does a large adsorbed molecule, far too high. The methods' agreement is therefore also counted without it."], "members": [{"member": "Zr(NMe₂)₄", "r²SCAN+rVV10": 0.48, "HSE06-D3(BJ)": 0.47, "rev-vdW-DF2": 0.46, "RPBE": 0.54, "ωB97M-V": 0.74}, {"member": "ZrCp(NMe₂)₃", "note": "Its own record lists a doubt.", "r²SCAN+rVV10": 0.54, "HSE06-D3(BJ)": 0.52, "rev-vdW-DF2": 0.55, "RPBE": 0.73, "ωB97M-V": 0.76}], "agreement": {"margin": 0.03, "all methods but RPBE": {"on_each_member's_sign": {"agree": 2, "disagree": 0}, "on_each_pair's_order": {"agree": 0, "disagree": 0, "too_close_to_tell": 1}}, "all methods": {"on_each_member's_sign": {"agree": 2, "disagree": 0}, "on_each_pair's_order": {"agree": 0, "disagree": 0, "too_close_to_tell": 1}}, "HSE06-D3(BJ) against r²SCAN+rVV10": {"on_each_member's_sign": {"agree": 2, "disagree": 0}, "on_each_pair's_order": {"agree": 1, "disagree": 0}, "mean_difference": -0.015, "mean_absolute_difference_as_percent_of_the_mean_size": 2.9, "mean_absolute_difference_in_changes_between_members_as_percent_of_their_mean_size": 16.7}, "rev-vdW-DF2 against r²SCAN+rVV10": {"on_each_member's_sign": {"agree": 2, "disagree": 0}, "on_each_pair's_order": {"agree": 1, "disagree": 0}, "mean_difference": -0.005, "mean_absolute_difference_as_percent_of_the_mean_size": 2.9, "mean_absolute_difference_in_changes_between_members_as_percent_of_their_mean_size": 50.0}, "ωB97M-V against r²SCAN+rVV10": {"on_each_member's_sign": {"agree": 2, "disagree": 0}, "on_each_pair's_order": {"agree": 0, "disagree": 0, "too_close_to_tell": 1}, "mean_difference": 0.24, "mean_absolute_difference_as_percent_of_the_mean_size": 47.1, "mean_absolute_difference_in_changes_between_members_as_percent_of_their_mean_size": 66.7}, "RPBE against r²SCAN+rVV10": {"on_each_member's_sign": {"agree": 2, "disagree": 0}, "on_each_pair's_order": {"agree": 1, "disagree": 0}, "mean_difference": 0.125, "mean_absolute_difference_as_percent_of_the_mean_size": 24.5, "mean_absolute_difference_in_changes_between_members_as_percent_of_their_mean_size": 216.7}}}, {"quantity": "the largest rise on the whole way from the reactants to the products, any desorption included, in eV", "methods_and_checks": ["Plane-wave PAW DFT on slabs in the DFT code, with no zero-point terms. A learned potential proposed the structures, r²SCAN+rVV10 converged them, and any other method is a single point on those. This sort of step hasn't been checked against measurements. Where 17 of our saddles' energies from the gas were set against experiments, mostly for small molecules on silicon and metals, r²SCAN+rVV10 was off by 0.38 eV on average (70% of their mean size), and too low in 16. On the same structures the error was 0.30 eV (55%) in rev-vdW-DF2, 0.28 eV (51%) in RPBE. RPBE has no dispersion term, so can put a state that dispersion binds, as it does a large adsorbed molecule, far too high. The methods' agreement is therefore also counted without it."], "members": [{"member": "Zr(NMe₂)₄", "r²SCAN+rVV10": 0.52, "HSE06-D3(BJ)": 0.47, "rev-vdW-DF2": 0.46, "RPBE": 1.05, "ωB97M-V": 0.74}, {"member": "ZrCp(NMe₂)₃", "note": "Its own record lists a doubt.", "r²SCAN+rVV10": 0.54, "HSE06-D3(BJ)": 0.52, "rev-vdW-DF2": 0.55, "RPBE": 1.34, "ωB97M-V": 0.76}], "agreement": {"margin": 0.03, "all methods but RPBE": {"on_each_member's_sign": {"agree": 2, "disagree": 0}, "on_each_pair's_order": {"agree": 0, "disagree": 0, "too_close_to_tell": 1}}, "all methods": {"on_each_member's_sign": {"agree": 2, "disagree": 0}, "on_each_pair's_order": {"agree": 0, "disagree": 0, "too_close_to_tell": 1}}, "HSE06-D3(BJ) against r²SCAN+rVV10": {"on_each_member's_sign": {"agree": 2, "disagree": 0}, "on_each_pair's_order": {"agree": 0, "disagree": 0, "too_close_to_tell": 1}, "mean_difference": -0.035, "mean_absolute_difference_as_percent_of_the_mean_size": 6.6, "mean_absolute_difference_in_changes_between_members_as_percent_of_their_mean_size": null}, "rev-vdW-DF2 against r²SCAN+rVV10": {"on_each_member's_sign": {"agree": 2, "disagree": 0}, "on_each_pair's_order": {"agree": 0, "disagree": 0, "too_close_to_tell": 1}, "mean_difference": -0.025, "mean_absolute_difference_as_percent_of_the_mean_size": 6.6, "mean_absolute_difference_in_changes_between_members_as_percent_of_their_mean_size": null}, "ωB97M-V against r²SCAN+rVV10": {"on_each_member's_sign": {"agree": 2, "disagree": 0}, "on_each_pair's_order": {"agree": 0, "disagree": 0, "too_close_to_tell": 1}, "mean_difference": 0.22, "mean_absolute_difference_as_percent_of_the_mean_size": 41.5, "mean_absolute_difference_in_changes_between_members_as_percent_of_their_mean_size": null}, "RPBE against r²SCAN+rVV10": {"on_each_member's_sign": {"agree": 2, "disagree": 0}, "on_each_pair's_order": {"agree": 0, "disagree": 0, "too_close_to_tell": 1}, "mean_difference": 0.665, "mean_absolute_difference_as_percent_of_the_mean_size": 125.5, "mean_absolute_difference_in_changes_between_members_as_percent_of_their_mean_size": null}}}, {"quantity": "the saddle's energy from the gas, in eV", "methods_and_checks": ["Plane-wave PAW DFT on slabs in the DFT code, with no zero-point terms. A learned potential proposed the structures, r²SCAN+rVV10 converged them, and any other method is a single point on those. This sort of step hasn't been checked against measurements. Where 17 of our saddles' energies from the gas were set against experiments, mostly for small molecules on silicon and metals, r²SCAN+rVV10 was off by 0.38 eV on average (70% of their mean size), and too low in 16. On the same structures the error was 0.30 eV (55%) in rev-vdW-DF2, 0.28 eV (51%) in RPBE. RPBE has no dispersion term, so can put a state that dispersion binds, as it does a large adsorbed molecule, far too high. The methods' agreement is therefore also counted without it."], "members": [{"member": "Zr(NMe₂)₄", "r²SCAN+rVV10": -0.19, "HSE06-D3(BJ)": -0.33, "rev-vdW-DF2": -0.17, "RPBE": 1.05, "ωB97M-V": -0.06}, {"member": "ZrCp(NMe₂)₃", "note": "Its own record lists a doubt.", "r²SCAN+rVV10": -0.13, "HSE06-D3(BJ)": -0.3, "rev-vdW-DF2": -0.1, "RPBE": 1.24, "ωB97M-V": -0.05}], "agreement": {"margin": 0.03, "all methods but RPBE": {"on_each_member's_sign": {"agree": 2, "disagree": 0}, "on_each_pair's_order": {"agree": 0, "disagree": 0, "too_close_to_tell": 1}}, "all methods": {"on_each_member's_sign": {"agree": 0, "disagree": 2}, "on_each_pair's_order": {"agree": 0, "disagree": 0, "too_close_to_tell": 1}}, "HSE06-D3(BJ) against r²SCAN+rVV10": {"on_each_member's_sign": {"agree": 2, "disagree": 0}, "on_each_pair's_order": {"agree": 0, "disagree": 0, "too_close_to_tell": 1}, "mean_difference": -0.155, "mean_absolute_difference_as_percent_of_the_mean_size": 96.9, "mean_absolute_difference_in_changes_between_members_as_percent_of_their_mean_size": 50.0}, "rev-vdW-DF2 against r²SCAN+rVV10": {"on_each_member's_sign": {"agree": 2, "disagree": 0}, "on_each_pair's_order": {"agree": 1, "disagree": 0}, "mean_difference": 0.025, "mean_absolute_difference_as_percent_of_the_mean_size": 15.6, "mean_absolute_difference_in_changes_between_members_as_percent_of_their_mean_size": 16.7}, "ωB97M-V against r²SCAN+rVV10": {"on_each_member's_sign": {"agree": 2, "disagree": 0}, "on_each_pair's_order": {"agree": 0, "disagree": 0, "too_close_to_tell": 1}, "mean_difference": 0.105, "mean_absolute_difference_as_percent_of_the_mean_size": 65.6, "mean_absolute_difference_in_changes_between_members_as_percent_of_their_mean_size": 83.3}, "RPBE against r²SCAN+rVV10": {"on_each_member's_sign": {"agree": 0, "disagree": 2}, "on_each_pair's_order": {"agree": 1, "disagree": 0}, "mean_difference": 1.31, "mean_absolute_difference_as_percent_of_the_mean_size": 815.6, "mean_absolute_difference_in_changes_between_members_as_percent_of_their_mean_size": 216.7}}}, {"quantity": "the adsorption energy, in eV", "methods_and_checks": ["Plane-wave PAW DFT on slabs in the DFT code, with no zero-point terms. A learned potential proposed the structures, r²SCAN+rVV10 converged them, and any other method is a single point on those. This sort of step hasn't been checked against measurements. Where 17 of our saddles' energies from the gas were set against experiments, mostly for small molecules on silicon and metals, r²SCAN+rVV10 was off by 0.38 eV on average (70% of their mean size), and too low in 16. On the same structures the error was 0.30 eV (55%) in rev-vdW-DF2, 0.28 eV (51%) in RPBE. RPBE has no dispersion term, so can put a state that dispersion binds, as it does a large adsorbed molecule, far too high. The methods' agreement is therefore also counted without it."], "members": [{"member": "Zr(NMe₂)₄", "r²SCAN+rVV10": -0.67, "HSE06-D3(BJ)": -0.81, "rev-vdW-DF2": -0.63, "RPBE": 0.52, "ωB97M-V": -0.8}, {"member": "ZrCp(NMe₂)₃", "note": "Its own record lists a doubt.", "r²SCAN+rVV10": -0.67, "HSE06-D3(BJ)": -0.81, "rev-vdW-DF2": -0.65, "RPBE": 0.51, "ωB97M-V": -0.81}], "agreement": {"margin": 0.03, "all methods but RPBE": {"on_each_member's_sign": {"agree": 2, "disagree": 0}, "on_each_pair's_order": {"agree": 0, "disagree": 0, "too_close_to_tell": 1}}, "all methods": {"on_each_member's_sign": {"agree": 0, "disagree": 2}, "on_each_pair's_order": {"agree": 0, "disagree": 0, "too_close_to_tell": 1}}, "HSE06-D3(BJ) against r²SCAN+rVV10": {"on_each_member's_sign": {"agree": 2, "disagree": 0}, "on_each_pair's_order": {"agree": 0, "disagree": 0, "too_close_to_tell": 1}, "mean_difference": -0.14, "mean_absolute_difference_as_percent_of_the_mean_size": 20.9, "mean_absolute_difference_in_changes_between_members_as_percent_of_their_mean_size": null}, "rev-vdW-DF2 against r²SCAN+rVV10": {"on_each_member's_sign": {"agree": 2, "disagree": 0}, "on_each_pair's_order": {"agree": 0, "disagree": 0, "too_close_to_tell": 1}, "mean_difference": 0.03, "mean_absolute_difference_as_percent_of_the_mean_size": 4.5, "mean_absolute_difference_in_changes_between_members_as_percent_of_their_mean_size": null}, "ωB97M-V against r²SCAN+rVV10": {"on_each_member's_sign": {"agree": 2, "disagree": 0}, "on_each_pair's_order": {"agree": 0, "disagree": 0, "too_close_to_tell": 1}, "mean_difference": -0.135, "mean_absolute_difference_as_percent_of_the_mean_size": 20.1, "mean_absolute_difference_in_changes_between_members_as_percent_of_their_mean_size": null}, "RPBE against r²SCAN+rVV10": {"on_each_member's_sign": {"agree": 0, "disagree": 2}, "on_each_pair's_order": {"agree": 0, "disagree": 0, "too_close_to_tell": 1}, "mean_difference": 1.19, "mean_absolute_difference_as_percent_of_the_mean_size": 176.9, "mean_absolute_difference_in_changes_between_members_as_percent_of_their_mean_size": null}}}, {"quantity": "the reaction energy, in eV", "methods_and_checks": ["Plane-wave PAW DFT on slabs in the DFT code, with no zero-point terms. A learned potential proposed the structures, r²SCAN+rVV10 converged them, and any other method is a single point on those. This sort of step hasn't been checked against measurements. Where 17 of our saddles' energies from the gas were set against experiments, mostly for small molecules on silicon and metals, r²SCAN+rVV10 was off by 0.38 eV on average (70% of their mean size), and too low in 16. On the same structures the error was 0.30 eV (55%) in rev-vdW-DF2, 0.28 eV (51%) in RPBE. RPBE has no dispersion term, so can put a state that dispersion binds, as it does a large adsorbed molecule, far too high. The methods' agreement is therefore also counted without it."], "members": [{"member": "Zr(NMe₂)₄", "r²SCAN+rVV10": -0.23, "HSE06-D3(BJ)": -0.52, "rev-vdW-DF2": -0.21, "RPBE": 0.58, "ωB97M-V": -0.31}, {"member": "ZrCp(NMe₂)₃", "note": "Its own record lists a doubt.", "r²SCAN+rVV10": -0.24, "HSE06-D3(BJ)": -0.57, "rev-vdW-DF2": -0.22, "RPBE": 0.68, "ωB97M-V": -0.38}], "agreement": {"margin": 0.03, "all methods but RPBE": {"on_each_member's_sign": {"agree": 2, "disagree": 0}, "on_each_pair's_order": {"agree": 0, "disagree": 0, "too_close_to_tell": 1}}, "all methods": {"on_each_member's_sign": {"agree": 0, "disagree": 2}, "on_each_pair's_order": {"agree": 0, "disagree": 1}}, "HSE06-D3(BJ) against r²SCAN+rVV10": {"on_each_member's_sign": {"agree": 2, "disagree": 0}, "on_each_pair's_order": {"agree": 0, "disagree": 0, "too_close_to_tell": 1}, "mean_difference": -0.31, "mean_absolute_difference_as_percent_of_the_mean_size": 131.9, "mean_absolute_difference_in_changes_between_members_as_percent_of_their_mean_size": null}, "rev-vdW-DF2 against r²SCAN+rVV10": {"on_each_member's_sign": {"agree": 2, "disagree": 0}, "on_each_pair's_order": {"agree": 0, "disagree": 0, "too_close_to_tell": 1}, "mean_difference": 0.02, "mean_absolute_difference_as_percent_of_the_mean_size": 8.5, "mean_absolute_difference_in_changes_between_members_as_percent_of_their_mean_size": null}, "ωB97M-V against r²SCAN+rVV10": {"on_each_member's_sign": {"agree": 2, "disagree": 0}, "on_each_pair's_order": {"agree": 0, "disagree": 0, "too_close_to_tell": 1}, "mean_difference": -0.11, "mean_absolute_difference_as_percent_of_the_mean_size": 46.8, "mean_absolute_difference_in_changes_between_members_as_percent_of_their_mean_size": null}, "RPBE against r²SCAN+rVV10": {"on_each_member's_sign": {"agree": 0, "disagree": 2}, "on_each_pair's_order": {"agree": 0, "disagree": 0, "too_close_to_tell": 1}, "mean_difference": 0.865, "mean_absolute_difference_as_percent_of_the_mean_size": 368.1, "mean_absolute_difference_in_changes_between_members_as_percent_of_their_mean_size": null}}}]}